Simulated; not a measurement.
{"formula": "Zn3B7O13Cl", "space_group": "R3c", "property": "refractive index and optical absorption", "method": {"name": "r²SCAN by independent particles, moved to HSE06's gap, without excitons, local fields, phonons or spin–orbit coupling", "program": "dft", "known_error": "In our tests on 54 crystals with direct gaps over 1.2 eV, it missed the refractive index measured below the gap by 3% on average, while Abbe numbers were about a quarter too high, and absorption near the edge was often only half the measured."}, "notes": ["The onsets share the error of HSE06's gap. In our tests on 19 crystals other than halides to which it gave over 6 eV, HSE06 missed the measured gap, mostly an edge of absorption, by 0.65 eV on average, and was usually too narrow.", "The remaining notes are on the crystal's structure and ground state.", "The gap in r²SCAN is typically 20 to 30% too narrow, by our tests."], "values": {"refractive_index_at_long_wavelengths": 1.72, "electronic_permittivity": 2.95, "refractive_index_at_589_nm": 1.73, "refractive_index_at_589_nm_by_polarisation": {"across c": 1.74, "along c": 1.71}, "birefringence_at_long_wavelengths": 0.027, "birefringence_at_589_nm": 0.028, "abbe_number": 76, "onset_of_direct_absorption_at_1_per_μm_eV": 7.11, "onset_above_band_gap_eV": 0.37, "onset_of_direct_absorption_at_10_per_μm_eV": 7.71, "direct_absorption_at_589_nm_per_μm": 0, "efficiency_of_an_ideal_solar_cell_0.5_μm_thick_by_direct_absorption_percent": 0.0}, "structure": {"cell": {"a": 8.532, "c": 20.976}, "sites": [["Zn", "18b", 0.041, 0.5198, 0], ["B", "6a", 0, 0, 0.1094], ["B", "18b", 0.0042, 0.5017, 0.2564], ["B", "18b", 0.102, 0.2043, 0.4781], ["O", "6a", 0, 0, 0.4955], ["O", "18b", -0.0005, 0.16, 0.612], ["O", "18b", 0.023, 0.2213, 0.9187], ["O", "18b", 0.0261, 0.4373, 0.6947], ["O", "18b", 0.0704, 0.3755, 0.1371], ["Cl", "6a", 0, 0, 0.2747]], "relaxed_in": "r²SCAN", "starting_structure": "a calculated one from the Materials Project"}, "ground_state": {"method": "r²SCAN", "program": "dft", "energy_above_hull_meV_per_atom": 0, "magnetic_order": "none"}, "notes_on_the_results": {"notes": ["Every transition is moved up by 1.27 eV, which makes the least direct gap 6.74 eV, as in HSE06. That is also its band gap.", "The transition across r²SCAN's least direct gap, at Γ, is forbidden or nearly so: its Kane energy 2|p|²/m is under 0.01 eV. The first transition at that point whose mean Kane energy is 1 eV or more lies 0.44 eV higher.", "Direct absorption that is under 1 per μm, but can still matter in a thick piece, begins at the least direct gap of 6.74 eV.", "Some polarisation reaches 1 per μm at 7.10 eV, and at 7.26 eV all of them do, a spread of 0.16 eV. By axis, it is first reached at 7.10 eV across c and 7.26 eV along c.", "Up to 14 eV, the mean ε₂, smoothed by 0.1 eV, has peaks of 3.1 at 11.2 eV and 3.4 at 13.1 eV."]}, "run_times": {"this_property": ["HSE06 single point with band energies (48 atoms, 16 k-points, bands at 2 k-points): 80 s on 16 vCPUs (AMD EPYC).", "r²SCAN single point with independent-particle optics (48 atoms, 50 k-points, 111 empty bands, k·p interpolation between the k-points): 15 min on 4 vCPUs (AMD EPYC).", "r²SCAN single point with independent-particle optics (48 atoms, 50 k-points, 1 k-point for the optics, 76 empty bands): 27 s on 16 vCPUs (AMD EPYC).", "Together these used 89 vCPU-minutes."]}}